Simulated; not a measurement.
{"formula": "Bi2Sb2Te3Se3", "space_group": "R3m", "property": "phonon spectrum", "method": {"name": "harmonic phonons by finite displacements in r²SCAN+rVV10", "program": "The DFT code for the forces and phonopy 4.13 for the interpolation, with our own scripts for the force constants and sums", "known_error": "In our tests of r²SCAN on insulators without moments, the highest optical frequency at Γ, without any longitudinal shift, was typically 1.3% from the measured one (91 crystals) and the entropy at 298 K 1.2% (62), with nine in ten within about 6 and 4%, but one soft polar mode was 30% too low."}, "notes": ["The force constants are from frozen waves at 4 distinct wavevectors, on a superlattice that is at least 8 Å across.", "The LO–TO splitting is from Born charges and ε∞ found by perturbation theory with r²SCAN.", "The sums over the modes are given whether or not the crystal survives to each temperature, and leave out anharmonicity and thermal expansion.", "An instability between the calculated wavevectors could be missed, as could a weak one to a uniform strain.", "The Debye temperature is that of a Debye spectrum with the same mean frequency, and can lie far from the usual one, which rests on the sound waves.", "The dispersion's lines are in the reciprocal axes of the conventional cell, and run from Γ up to the wave that doubles the primitive cell. A point with * is interpolated, which is least sure for the lowest branches, and can make a real mode imaginary. At ζ = 0 the longitudinal modes have their shift for that direction. On a superlattice under 10 Å across, a low mode with * can be off by half or more, as one was in our test of HfVGe.", "Wavevectors q are in the reciprocal axes of the conventional cell.", "The vibrations are calculated without spin–orbit coupling, which can shift them with such heavy atoms.", "The remaining notes are on the crystal's structure and ground state.", "The ground state's two gaps alone don't show whether spin–orbit coupling has inverted the bands.", "Without spin–orbit coupling, the gap in r²SCAN+rVV10 of a compound of Pb, Bi or Po can be far wider than the real one, as it is in PbTe and Bi₂Te₃.", "With spin–orbit coupling a gap in r²SCAN+rVV10 is usually too narrow, unless the bands are inverted, so it needn't be nearer the real one than the gap without."], "caution": "Some of these results are doubtful; see the notes after them.", "values": {"has_imaginary_modes": false, "highest_frequency_cm-1": 185, "optical_frequencies_at_gamma_cm-1": [16, 16, 26, 39, 39, 41, 41, 62, 69, 74, 74, 88, 88, 114, 114, 120, 120, 123, 123, 133, 133, 138, 144, 156, 168, 181, 185], "frequencies_at_zone_boundary_cm-1": {"q = (0, 0, 3/2)": [11, 11, 12, 12, 17, 18, 40, 40, 41, 41, 64, 68, 79, 79, 84, 84, 114, 114, 120, 120, 123, 123, 133, 133, 141, 148, 163, 170, 184, 185], "q = (0, 1/2, 1)": [39, 44, 45, 47, 55, 56, 59, 60, 67, 69, 77, 82, 82, 85, 86, 88, 105, 111, 115, 116, 118, 119, 120, 127, 128, 134, 138, 148, 160, 162], "q = (1/2, 0, 1/2)": [39, 43, 46, 47, 55, 56, 59, 60, 67, 69, 78, 81, 83, 84, 85, 89, 106, 110, 115, 116, 118, 118, 120, 127, 128, 134, 137, 148, 160, 162]}, "dispersion_cm-1": {"(ζ, 0, 0)": {"ζ = 0": [0, 0, 0, 16, 16, 26, 39, 39, 41, 41, 62, 69, 74, 88, 88, 113, 113, 120, 120, 123, 123, 133, 133, 137, 144, 152, 156, 168, 181, 185], "ζ = 3/4*": [32, 38, 42, 43, 48, 49, 49, 52, 62, 63, 74, 77, 95, 99, 105, 110, 111, 113, 114, 119, 120, 122, 126, 138, 140, 145, 149, 156, 162, 165], "ζ = 3/2": [39, 44, 45, 47, 55, 56, 59, 60, 67, 69, 77, 82, 82, 85, 86, 88, 105, 111, 115, 116, 118, 119, 120, 127, 128, 134, 138, 148, 160, 162]}, "(ζ, ζ, 0)": {"ζ = 0": [0, 0, 0, 16, 16, 26, 39, 39, 41, 41, 62, 69, 74, 88, 88, 113, 113, 120, 120, 123, 123, 133, 133, 137, 144, 152, 156, 168, 181, 185], "ζ = 1/3*": [39, 47, 47, 48, 55, 57, 62, 62, 74, 79, 93, 93, 103, 104, 105, 105, 107, 109, 110, 111, 113, 114, 115, 117, 121, 123, 127, 138, 138, 142], "ζ = 1/2": [39, 44, 45, 47, 55, 56, 59, 60, 67, 69, 77, 82, 82, 85, 86, 88, 105, 111, 115, 116, 118, 119, 120, 127, 128, 134, 138, 148, 160, 162]}, "(0, 0, ζ)": {"ζ = 0": [0, 0, 0, 16, 16, 26, 39, 39, 41, 41, 62, 70, 74, 74, 88, 88, 113, 113, 120, 120, 123, 123, 133, 133, 141, 148, 163, 170, 183, 185], "ζ = 3/4*": [6, 6, 9, 15, 15, 23, 39, 39, 41, 41, 63, 69, 76, 76, 87, 87, 114, 114, 120, 120, 123, 123, 133, 133, 141, 148, 163, 170, 184, 185], "ζ = 3/2": [11, 11, 12, 12, 17, 18, 40, 40, 41, 41, 64, 68, 79, 79, 84, 84, 114, 114, 120, 120, 123, 123, 133, 133, 141, 148, 163, 170, 184, 185]}}, "density_of_states": {"bin_width_cm-1": 10, "percent_of_modes": [0, 0, 1, 4, 11, 9, 7, 3, 5, 6, 10, 14, 9, 6, 6, 4, 3, 1, 0]}, "mean_frequency_cm-1": 96, "mean_frequency_by_element_cm-1": {"Bi": 72, "Sb": 94, "Te": 96, "Se": 114}, "debye_temperature_of_the_mean_frequency_K": 184, "widest_gap_cm-1": 0, "zero_point_energy_meV_per_atom": 17.8, "vibrational_free_energy_meV_per_atom": {"50 K": 16, "100 K": 8, "200 K": -23, "298 K": -66, "600 K": -242, "1000 K": -536}, "vibrational_entropy_J_per_K_mol_atoms": {"50 K": 9.0, "100 K": 21.4, "200 K": 37.1, "298 K": 46.8, "600 K": 64.0, "1000 K": 76.8}, "isochoric_heat_capacity_J_per_K_mol_atoms": {"50 K": 14.0, "100 K": 21.0, "200 K": 23.8, "298 K": 24.4, "600 K": 24.8, "1000 K": 24.9}, "isochoric_specific_heat_at_298_K_J_per_g_K": 0.191, "mean_on_site_force_constant_N_per_m": {"Bi": 81, "Sb": 76, "Te": 78, "Se": 63}, "rms_displacement_along_one_axis_at_298_K_Å": {"Bi": 0.116, "Sb": 0.124, "Te": 0.112, "Se": 0.108}, "rms_displacement_along_one_axis_at_0_K_Å": {"Bi": 0.038, "Sb": 0.044, "Te": 0.041, "Se": 0.046}, "rms_displacement_by_axis_at_298_K_Å": {"Bi": {"c": 0.136, "perpendicular to c": 0.105}, "Sb": {"c": 0.148, "perpendicular to c": 0.11}, "Te": {"c": 0.128, "perpendicular to c": 0.103}, "Se": {"c": 0.12, "perpendicular to c": 0.101}}}, "measured": ["Measured on Bi2Sb2(TeSe)3 (alloy, R-3m): heat capacity 255 J/(mol K) (295 K, differential scanning calorimetry).", "Measured on Bi2Sb2(TeSe)3 (alloy, R-3m): heat capacity 255 J/(mol K), or 25.5 J/(K·mol of atoms) (295 K, differential scanning calorimetry)."], "structure": {"cell": {"a": 4.212, "c": 60.521}, "sites": [["Bi", "3a", 0, 0, 0], ["Bi", "3a", 0, 0, 0.4959], ["Sb", "3a", 0, 0, 0.1018], ["Sb", "3a", 0, 0, 0.6058], ["Te", "3a", 0, 0, 0.1924], ["Te", "3a", 0, 0, 0.4069], ["Te", "3a", 0, 0, 0.9106], ["Se", "3a", 0, 0, 0.3023], ["Se", "3a", 0, 0, 0.6919], ["Se", "3a", 0, 0, 0.7984]], "relaxed_in": "r²SCAN+rVV10", "starting_structure": "a calculated one from the Materials Project"}, "ground_state": {"method": "r²SCAN+rVV10", "program": "dft", "energy_above_hull_meV_per_atom": 2, "magnetic_order": "none"}, "notes_on_the_results": {"notes": ["The optical frequencies at Γ are without the shift of the longitudinal modes, which takes none above the highest.", "The zone's boundary is listed only where a wave doubles the cell. The softest mode there has 35% of its kinetic energy on Bi, 30% on Te, 21% on Sb and 14% on Se, and moves the atoms mostly perpendicular to c.", "The spectrum has no gap wider than 6 cm⁻¹.", "The displacements are rough, since they rest on long waves that slide layers, chains or molecules past one another."]}, "run_times": {"this_property": ["r²SCAN+rVV10 single point (10 atoms, 200 k-points): 24 s on 4 vCPUs (AMD EPYC).", "r²SCAN+rVV10 single point, 70 runs: from 20 s (10 atoms, 200 k-points) to 1.9 min (20 atoms, 100 k-points) on 16 vCPUs, summing to 55 min.", "r²SCAN DFPT permittivity and Born charges with their ground state (10 atoms, 169 k-points, further k-points of its own for the field's response): 7.4 min on 4 vCPUs (Intel Xeon 6975P-C).", "phonopy, phonon spectrum and thermal properties from given force constants (10 atoms): 2 s on 4 vCPUs (AMD EPYC).", "phonopy, phonon density of states from given force constants (10 atoms): 2 s on 4 vCPUs (AMD EPYC).", "phonopy, phonon dispersion from given force constants (10 atoms): 2 s on 4 vCPUs (AMD EPYC).", "Together these used 15 vCPU-hours."]}}